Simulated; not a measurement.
{"formula": "V4WMn5", "space_group": "P4/mmm", "property": "magnetic ordering temperature, exchange couplings and magnons", "method": {"name": "r²SCAN linear response, with a classical Monte Carlo", "program": "The DFT code and UppASD 6.0.2"}, "notes": ["The spins are turned slightly, with all the electrons free to relax, and the energy is mapped on E = −Σ J e·e over pairs of unit vectors, so a positive J favours parallel spins.", "The Curie–Weiss temperature is much rougher than an ordering temperature, and can have the wrong sign where couplings compete.", "A coupling's neighbours are the number of such pairs that an atom of its first site has, on average.", "An element's sites are numbered as they come in the structure.", "The values leave out spin–orbit coupling.", "The remaining notes are on the crystal's structure and ground state.", "r²SCAN can give a metal moments that are too large, or that the real one lacks, and can choose the wrong order.", "r²SCAN's large moments on V made several metals' volumes over 5% too large in our tests."], "caution": "Some of these results are doubtful; see the notes after them.", "values": {"curie_temperature_K": 2450, "mean_field_temperature_K": 3620, "curie_weiss_temperature_K": -6460, "model_keeps_the_order": true, "magnon_bandwidth_meV": 933, "spin_wave_stiffness_meV_Å2": 6350, "exchange_stiffness_pJ_per_m": 48, "mean_spins_with_what_they_induce_μB": {"V1": 2.1, "V2": 2.3, "Mn1": 2.57, "Mn2": 1.85, "Mn3": 2.52}, "chief_couplings": [{"pair": "V1–Mn2", "distance_Å": 2.55, "neighbours": 4, "spins": "opposed", "J_meV": -132.8}, {"pair": "V1–Mn2", "distance_Å": 5.11, "neighbours": 4, "spins": "opposed", "J_meV": -5.1}, {"pair": "V2–Mn3", "distance_Å": 2.57, "neighbours": 4, "spins": "opposed", "J_meV": -160.7}, {"pair": "V2–Mn1", "distance_Å": 2.58, "neighbours": 4, "spins": "opposed", "J_meV": -155.7}, {"pair": "V1–Mn3", "distance_Å": 2.59, "neighbours": 4, "spins": "opposed", "J_meV": -148.2}, {"pair": "V1–V1", "distance_Å": 2.96, "neighbours": 4, "spins": "parallel", "J_meV": -53.7}, {"pair": "V2–V2", "distance_Å": 2.96, "neighbours": 4, "spins": "parallel", "J_meV": -62.4}, {"pair": "V2–V2", "distance_Å": 3.0, "neighbours": 1, "spins": "parallel", "J_meV": -53.3}]}, "structure": {"cell": {"a": 2.963, "c": 15.102}, "sites": [["V", "2g", 0, 0, 0.2021], ["V", "2g", 0, 0, 0.4007], ["W", "1a", 0, 0, 0], ["Mn", "1d", 0.5, 0.5, 0.5], ["Mn", "2h", 0.5, 0.5, 0.1062], ["Mn", "2h", 0.5, 0.5, 0.3027]], "relaxed_in": "r²SCAN", "starting_structure": "a calculated one from the Alexandria database"}, "ground_state": {"method": "r²SCAN", "program": "dft", "energy_above_hull_meV_per_atom": 61, "magnetic_order": "ferrimagnetic"}, "notes_on_the_results": {"notes": ["Its ordering temperature is far above any that has been measured, so it is probably much too high.", "In this calculation it is a metal. The moment on W (0.73 μB) counts as induced, and not as a spin. Induced moments are by Hirshfeld's partitioning.", "All of one atom's couplings add up to: V1 +950, V2 +1030, Mn1 +964, Mn2 +539, Mn3 +941 meV. In such a sum each counts as positive where it favours this order. The model fades them out between 12 and 24 Å, and each sum is of the faded ones, though the chief couplings are given whole. Couplings that aren't listed change these sums markedly. In the model, parallel spins lie 1230 meV per spin above this order, with the structure held.", "In the model this order is stable against every small turn, so no spiral, canting or other order lies lower.", "Couplings that oppose this order cancel 35% of those that favour it. The Monte Carlo's figure is sensitive to errors in that share. In a ferrimagnet the Curie–Weiss temperature describes only the susceptibility far above the transition, and says little about the transition itself.", "The magnons are from linear spin-wave theory without anisotropy. Their stiffness is the geometric mean of three principal values that run from 5000 to 7200 meV Å². The higher magnons would be broadened by the electrons' spin flips.", "The response is on a k-mesh of 648 points, with a smearing of 0.1 eV.", "A metal's distant couplings converge slowly. In our test on 142 metals of up to 16 atoms, by the force theorem, a k-mesh 1.5 times as fine, with the couplings faded out by 36 Å, changed the mean-field temperature by a median 1%. It changed those stiffnesses and magnon speeds that we would give as values by a median 3%, and one in ten by over 14%, and it reversed the order's stability against small turns in 9 of the metals."]}, "run_times": {"this_property": ["r²SCAN single point (10 atoms, 128 k-points, spin-polarised, light settings): 15 s on 4 vCPUs (AMD EPYC).", "r²SCAN single point with exchange couplings (10 atoms, 648 k-points, spin-polarised): 6.2 min on 8 vCPUs (Intel Xeon).", "UppASD, classical Heisenberg Monte Carlo temperature scan with the model's ground state and spin waves (9 spins and 17,743 couplings per cell, supercells of some thousands of spins): 30 min on 4 vCPUs (AMD EPYC).", "Together these used 2.9 vCPU-hours."]}}